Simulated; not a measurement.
{"formula": "C8H6N2O4", "space_group": "C222_1", "property": "effective masses", "method": {"name": "r²SCAN+rVV10 without spin–orbit coupling or phonons, as the bare bands' conductivity masses, averaged over each edge's carriers at 300 K", "program": "The DFT code and BoltzTraP2 26.3.1", "known_error": "We have no test on crystals of molecules or on bands as narrow as its electrons', whose masses depend strongly on the functional, and whose real carriers often hop as small polarons."}, "notes": ["A carrier's mass is the harmonic mean over directions.", "The distance to the next band is the least at one k-point, among the states within 0.1 eV of the edge.", "Values are capped at 50 mₑ. A heavier mass is only rough, and the interpolation's noise can make it far too light.", "Coordinates of k are in the reciprocal axes of the conventional cell.", "The remaining notes are on the crystal's structure and ground state.", "In a crystal of molecules, the gap in r²SCAN+rVV10 was typically 35 to 45% narrower than by G₀W₀ in our tests."], "caution": "The crystal's structure or ground state is in some doubt; see the notes after the results.", "values": {"electron_mass_mₑ": 9.5, "electron_masses_by_direction_mₑ": {"along a": 3.6, "along b": 35, "along c": "over 50"}, "electron_density_of_states_mass_mₑ": 14, "effective_density_of_conduction_states_at_300_K_per_cm3": 1.3e+21, "conduction_bottom_at": "near k = (0.46, 1, 0)", "distance_to_the_next_conduction_band_eV": 0.0, "hole_mass_mₑ": 2.9, "hole_masses_by_direction_mₑ": {"along b": 2.0, "along a": 2.1, "along c": 18}, "hole_density_of_states_mass_mₑ": 3.4, "effective_density_of_valence_states_at_300_K_per_cm3": 1.6e+20, "valence_top_at": "zone-boundary point k = (0, 1, 0)", "distance_to_the_next_valence_band_eV": 0.0}, "structure": {"cell": {"a": 4.147, "b": 17.345, "c": 10.355}, "sites": [["C", "8c", 0.1086, 0.2108, 0.1986], ["C", "8c", 0.1115, 0.349, 0.199], ["C", "8c", 0.1161, 0.4891, 0.195], ["C", "8c", 0.2192, 0.2796, 0.1472], ["H", "8c", 0.1273, 0.0654, 0.4798], ["H", "8c", 0.1065, 0.2192, 0.5695], ["H", "8c", 0.1981, 0.1567, 0.1609], ["O", "8c", 0.0305, 0.0811, 0.5663], ["O", "8c", 0.2043, 0.4488, 0.8516], ["N", "8c", 0.2213, 0.4196, 0.1535]], "relaxed_in": "r²SCAN+rVV10", "starting_structure": "a measured one from the Crystallography Open Database"}, "ground_state": {"method": "r²SCAN+rVV10", "program": "dft", "energy_above_hull_meV_per_atom": 365, "magnetic_order": "none"}, "notes_on_the_results": {"notes": ["Electrons, whose edge lies at a point near k = (0.46, 1, 0): 3.60 mₑ along a, 35.0 along b and 110 along c, with a harmonic mean of 9.51. Their density-of-states mass, with all bands and valleys, is 14.1 mₑ. At the edge's own wavevector, the next band lies 0.03 eV higher. Among the states within 0.1 eV of the edge, that vertical distance falls to zero.", "The remaining notes are on the crystal's structure and ground state.", "Its volume ends 5% smaller than in the measured structure from which it began. The calculation leaves out thermal and zero-point expansion.", "Another structure of this formula, a measured one (COD 2005476) in space group P-1, made of separate C₄H₃O₂N molecules, lies 113 meV per atom below the crystal."]}, "run_times": {"this_property": ["r²SCAN+rVV10 single point with band energies, 5 runs (40 atoms, 48 k-points): from 7 s (bands at 1 k-point) to 33 s (bands at 320 k-points) on 16 vCPUs (AMD EPYC), summing to 1.7 min.", "BoltzTraP2, band interpolation and Boltzmann transport (40 atoms, 6 bands, 163 irreducible k-points): 3 s on 4 vCPUs (AMD EPYC).", "Together these used 27 vCPU-minutes."]}}